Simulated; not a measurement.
{"formula": "ZrW4O12", "space_group": "I4/mmm", "property": "Bader charges", "method": {"name": "r²SCAN+U (U = 3 eV on W), with Bader's analysis of the density", "program": "our DFT code", "known_error": "In our tests on over 100 crystals, our DFT code's and VASP's mean charges of an element differed by 0.01 e in the median, and by about 0.3 e at most, in perchlorates, where our DFT code's match a calculation with all the electrons."}, "notes": ["Sites are numbered by element in the order of the structure's list, and are given only where an element's atoms differ by 0.05 e or more.", "A Bader charge is not an oxidation state: in a salt it's usually smaller, and in an alloy it also counts how the atoms share the space.", "Our own script averages the atoms' charges, and gives any maximum of the density on a bond between two like atoms of a non-metal or metalloid to those atoms.", "The values leave out spin–orbit coupling.", "The remaining notes are on the crystal's structure and ground state.", "The gap in r²SCAN+U may be too narrow, but a U on Mo or W can also open a gap in a crystal that is really a metal.", "The magnetic orders were compared without spin–orbit coupling, which is strong on W, and can change which is lowest.", "r²SCAN+U can choose the wrong magnetic order, or give one to a crystal that really has none.", "A U can give moments to a compound with one d electron that really has none, as it does the metal SrVO₃, and VO₂, whose ions really pair."], "caution": "The crystal's structure or ground state is in some doubt; see the notes after the results.", "values": {"mean_charges_e": {"Zr": 2.66, "W": 2.94, "O": -1.2}, "charges_of_unlike_sites_e": {"O1": -1.14, "O2": -1.23}, "mean_basin_volumes_Å3": {"Zr": 9.8, "W": 10.0, "O": 13.6}}, "structure": {"cell": {"a": 7.705, "c": 7.277}, "sites": [["Zr", "2a", 0, 0, 0], ["W", "8f", 0.25, 0.25, 0.25], ["O", "8h", 0.3014, 0.3014, 0], ["O", "16n", 0, 0.2339, 0.1809]], "relaxed_in": "r²SCAN+U (U = 3 eV on W)", "starting_structure": "a calculated one from the Alexandria database"}, "ground_state": {"method": "r²SCAN+U", "program": "our DFT code", "energy_above_hull_meV_per_atom": 111, "magnetic_order": "antiferromagnetic"}, "notes_on_the_results": {"notes": ["The remaining notes are on the crystal's structure and ground state.", "The ground state's band edges weren't searched for again with spin–orbit coupling, so its gap with that may be too wide."]}, "run_times": {"this_property": ["Our DFT code, r²SCAN+U single point with Bader charges (34 atoms, 256 k-points, spin-polarised): 67 s on 16 vCPUs (Intel Xeon)."]}}